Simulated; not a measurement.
{"formula": "CaFe4Sn6", "space_group": "Fmm2", "property": "orbital make-up of the electronic states", "method": {"name": "r²SCAN, with Löwdin's projections of the states", "program": "our DFT code", "known_error": "In our tests on 61 crystals, our DFT code and VASP agreed within 0.05 eV on a centre and 1 point on a share nine times in ten, but another choice of orbitals often changes a share by 10 to 60% of itself, and typically moves a centre by 0.1 eV, or by 0.3 for an early metal's d and 0.7 for a metal's p."}, "notes": ["Our DFT code projects the states on free atoms' orbitals, made orthogonal by Löwdin's method, and our own script averages over energy, so counts and shares are approximate.", "A shell's centre is the mean energy of the middle 80% of its filled states, over all its element's atoms, and its marks are the means around their 10% and 90% points. Its count includes its share of the bonds, so a formally empty shell has one too.", "Energies are from the Fermi level, and states are counted down to −12 eV, or −17 for Sn 5s and Sn 5p. A shell may have gaps between its marks, so its centre is a mean and needn't be a level. Weight in a distant band can pull a mark far out, and the centre too.", "Densities of states are of both spins, and are converged to about 5%, except beside narrow peaks and in dips. Those at the Fermi level are averaged over about 0.1 eV, so beside a steep edge they take in its tail.", "The rest of the states lies in shells that aren't named, such as most elements' outer s, or in no orbital, as between the atoms. Most metals' empty p shells aren't projected on, so their neighbours' counts and shares take in part of that weight.", "The empty d shell of Ca is projected on for the shares, and not for the counts.", "The d shell of Ca is wide enough to take in part of the neighbours' states, so its weight at the Fermi level can be too high.", "These states are calculated without spin–orbit coupling, which would split Sn 5p.", "The remaining notes are on the crystal's structure and ground state.", "r²SCAN puts the magnetic metals Cr, Fe and Co too low in energy beside many of their compounds, so one that has been made can seem unstable, most of all where that element is among its competing phases. r²SCAN puts grey tin, the reference for Sn, about 0.1 eV per atom too far below white tin, the metal (against the real difference in Mehl et al., arXiv:2010.07168). So a metal's formation energy can be about 0.1 eV too high for each Sn atom, as our fit to measured intermetallics also finds, with a wide scatter. That changes its energy above the hull only where elemental Sn is a competing phase.", "r²SCAN can give a metal moments that are too large, or that the real one lacks, and can choose the wrong order."], "caution": "The crystal's structure or ground state is in some doubt; see the notes after the results.", "values": {"filled_shells": {"Fe 3d": {"electrons_per_atom": 6.9, "centre_eV": -2.64, "lower_mark_eV": -4.5, "upper_mark_eV": -0.8}, "Sn 5s": {"electrons_per_atom": 1.6, "centre_eV": -7.58, "lower_mark_eV": -10.1, "upper_mark_eV": -2.9}, "Sn 5p": {"electrons_per_atom": 2.8, "centre_eV": -3.38, "lower_mark_eV": -7.5, "upper_mark_eV": -0.9}}, "states_at_the_fermi_level_per_eV_per_atom": 0.51, "mean_states_per_eV_per_atom_in_ranges_from_the_fermi_level": {"−1.5 to 0 eV": 0.58, "−0.3 to 0 eV": 0.53, "0 to 0.3 eV": 0.41, "0 to 1.5 eV": 0.71}, "shares_at_the_fermi_level_percent": {"Fe 3d": 53, "Sn 5p": 32, "Sn 5s": 5, "Ca 3d": 5, "the rest": 5}, "states_at_the_fermi_level_per_eV_per_atom_of_its_element": {"Ca 3d": 0.26, "Fe 3d": 0.74, "Sn 5s": 0.051, "Sn 5p": 0.3}}, "structure": {"cell": {"a": 9.508, "b": 9.858, "c": 9.585}, "sites": [["Ca", "4a", 0, 0, 0], ["Fe", "8c", 0, 0.1545, 0.4429], ["Fe", "8d", 0.1482, 0, 0.5821], ["Sn", "8b", 0.25, 0.25, 0.0093], ["Sn", "8c", 0, 0.1954, 0.7233], ["Sn", "8d", 0.1821, 0, 0.2967]], "relaxed_in": "r²SCAN", "starting_structure": "a calculated one from the Alexandria database"}, "ground_state": {"method": "r²SCAN", "program": "our DFT code", "energy_above_hull_meV_per_atom": 156, "magnetic_order": "antiferromagnetic", "kind_of_order_is_decided_in_this_method": false}, "notes_on_the_results": {"notes": ["Within 1.5 eV of the Fermi level the density of states, per eV and atom and averaged over about 0.1 eV, is highest (0.98) at the lower end of that range. Within 1.5 eV of the Fermi level it is lowest (0.36) at +0.20 eV.", "The remaining notes are on the crystal's structure and ground state.", "The crystal's relaxation began in space group Cm with 11 atoms in the primitive cell, and ended within 0.03 Å of the higher symmetry of space group Fmm2.", "The magnetic order is undecided, since the lowest states are too close to rank with confidence.", "Against the structure on which the magnetic orders were first compared, the lowest one's relaxation strains the crystal by up to 2.8% and shifts atoms by up to 0.08 Å."]}, "run_times": {"this_property": ["Our DFT code, r²SCAN single point with density of states, 2 runs (22 atoms, 144 k-points, 700-point k-mesh for the density of states, spin-polarised): 9.0 to 10 min each on 16 vCPUs (Intel Xeon).", "Of these, the runs added for the analysis of the shells (methods run: r²SCAN) used 2.4 vCPU-hours.", "Of these, the runs added for the analysis of the Fermi level (methods run: r²SCAN) used 2.8 vCPU-hours.", "A calculation may also rest on runs that weren't added for it."]}}